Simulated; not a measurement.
{"formula": "Ca2Pd4SnSi3", "space_group": "P-4m2", "property": "Bader charges", "method": {"name": "r²SCAN, with Bader's analysis of the density", "program": "our DFT code", "known_error": "In our tests on over 100 crystals, our DFT code's and VASP's mean charges of an element differed by 0.01 e in the median, and by about 0.3 e at most, in perchlorates, where our DFT code's match a calculation with all the electrons."}, "notes": ["Sites are numbered by element in the order of the structure's list, and are given only where an element's atoms differ by 0.05 e or more.", "A Bader charge is not an oxidation state: in a salt it's usually smaller, and in an alloy it also counts how the atoms share the space.", "Our own script averages the atoms' charges, and gives any maximum of the density on a bond between two like atoms of a non-metal or metalloid to those atoms.", "Electrons between the atoms, as in an electride, count as an atom's unless the density has a maximum there.", "The values leave out spin–orbit coupling."], "values": {"mean_charges_e": {"Ca": 1.43, "Pd": -0.96, "Sn": 0.36, "Si": 0.2}, "charges_of_unlike_sites_e": {"Pd1": -0.85, "Pd2": -0.85, "Pd3": -1.07, "Si1": -0.07, "Si2": 0.34}, "mean_basin_volumes_Å3": {"Ca": 13.6, "Pd": 21.8, "Sn": 20.6, "Si": 16.9}}, "structure": {"cell": {"a": 4.226, "c": 10.391}, "sites": [["Ca", "2g", 0, 0.5, 0.2414], ["Pd", "1a", 0, 0, 0], ["Pd", "1b", 0.5, 0.5, 0], ["Pd", "2g", 0, 0.5, 0.6503], ["Sn", "1c", 0.5, 0.5, 0.5], ["Si", "1d", 0, 0, 0.5], ["Si", "2g", 0, 0.5, 0.8805]], "relaxed_in": "r²SCAN", "starting_structure": "a calculated one from the Alexandria database"}, "ground_state": {"method": "r²SCAN", "program": "our DFT code", "energy_above_hull_meV_per_atom": 60, "magnetic_order": "none"}, "run_times": {"this_property": ["Our DFT code, r²SCAN single point with Bader charges (10 atoms, 486 k-points): 33 s on 4 vCPUs (Intel Xeon)."]}}